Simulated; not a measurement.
{"material": "P2₁3 CoSi(111) on Pmmn Cu₃Ge(100)", "family": "joints between two conductors", "design": {"substrate": "Cu3Ge", "film": "CoSi", "fit": 1}, "method": "One abrupt interface between two stoichiometric slabs in vacuum, at 0 K, with the film strained to the substrate. Indices are on the axes of each space group's standard setting. Each crystal was relaxed beforehand in r²SCAN+rVV10 in VASP. The learned potential PET-MAD ranked its faces and endings, and with D3 chose the arrangement, and but for magnetic metals and some other magnets set the film's thinning and inner displacements and each slab's far face, which DFT holds as they are. r²SCAN+rVV10 in our DFT code (PAW, 480 eV, dipole correction) relaxed up to 6 Å on each side of the interface, and the same atoms of each slab alone, for up to three pairs of endings. The values are those of the pair with the highest work of separation less the cost of its two cuts, which is the potential's less what the bare slabs gain in DFT.", "check_against_measurements": {"summary": "The works were compared with published values for 30 pairs. The 6 pairs of solid elements, whose values rest on estimated surface energies, were 0.27 J/m² off (root mean square), but the 24 of a metal on a carbide, nitride or boride, mostly measured as liquid drops and then raised by 28% (the median by which the solid metals' calculated surface energies exceed their liquids' measured surface tensions), were 1.3 J/m² too high on average, and their differences hardly beat predicting none (1.15 against 1.26 J/m²). The work functions of 41 faces, nearly all of elements, were 0.31 eV off, and 0.11 eV too low on average. Works between other compounds, and the distance, are unchecked. About a fifth of the library was added after this comparison: most of its magnets, ordered alloys and semimetals, every crystal of over 24 atoms, and those with Pr, Nd or a noble gas.", "properties": {"work of separation": {"bar": "missed, with an error in a change of 1.18 J/m², against a bar of 0.45 and 1.44 for predicting no change", "least_change_taken_as_resolved": "1.45 J/m²"}, "contact potential": {"bar": "missed, with an error in a change of 0.41 eV, against a bar of 0.30 and 0.82 for predicting no change", "least_change_taken_as_resolved": "0.45 eV"}}}, "warnings": ["Nothing tests how far the two crystals would react in time, or whether this interface could be grown. Other faces, endings or oxygen contents can give very different values."], "substrate": {"formula": "Cu3Ge", "space_group": "Pmmn", "lattice_lengths_A": [4.158, 5.218, 4.519], "face": "(100)", "cells_in_the_ending": 1, "outer_planes_before_relaxing": "Cu₃Ge, Cu₃Ge at 2.1 Å", "on_the_relaxed_bare_face": "each element's outermost atom lies at a depth of 0.0 Å for Ge and 0.1 Å for Cu", "bare_work_function_eV": 4.93}, "film": {"formula": "CoSi", "space_group": "P2_13", "lattice_lengths_A": [4.376, 4.376, 4.376], "face": "(111)", "cells_in_the_ending": 1, "outer_planes_before_relaxing": "Si, Co₃ at 0.8 Å, Si₃ at 1.6 Å, CoSi at 2.4 Å", "on_the_relaxed_bare_face": "each element's outermost atom lies at a depth of 0.0 Å for Si and 0.9 Å for Co", "note": "The lattice lengths are the unstrained crystal's, and the bare levels the strained film's.", "bare_work_function_eV": 5.16}, "fit": "3 cells of CoSi(111) on 4 of Cu₃Ge(100), with [2-1-1] along [010], in 94.3 Å² and 216 atoms; the film is strained by −2.6% and −2.6% in the plane and +2.2% along its normal", "values": {"work_of_separation_J_per_m2": 3.01, "shortest_distance_across_A": 2.27, "contact_potential_eV": 0.24}, "standard_errors": {"work_of_separation_J_per_m2": 0.01, "contact_potential_eV": 0.08, "shortest_distance_across_A": 0.01}, "definitions": {"work_of_separation_J_per_m2": "The energy to part the interface into two relaxed slabs, with the film still strained.", "shortest_distance_across_A": "The shortest distance between an atom of the substrate and one of the film.", "contact_potential_eV": "The film's work function less the substrate's, on the bare faces that join.", "standard_errors": "Rough allowances for tied endings, a field in a slab, charge in r²SCAN's bands or a semimetal's gap on the k-mesh. They aren't statistical, and leave out the method's own error."}, "search": ["the learned potential PET-MAD, with D3's dispersion, relaxed 32 placings of 2 pairs of endings, and has a work of separation of 3.34 J/m² for this one", "Cu₃Ge ends, before relaxing and in one cell of its face, in Cu₃Ge, Cu₃Ge at 2.1 Å", "CoSi ends, before relaxing and in one cell of its face, in Si, Co₃ at 0.8 Å, Si₃ at 1.6 Å, CoSi at 2.4 Å", "CoSi is chiral, and the search may have laid it in either hand"], "other_endings": ["in the same DFT with CoSi ending in Co₃, Si₃ at 0.8 Å, CoSi at 1.6 Å, Co₃ at 2.5 Å, which ranks 0.15 J/m² behind: contact potential +0.07 eV and work of separation 3.03 J/m², with a bare work function of 5.00 eV for CoSi and Co–Ge nearest across (its joined cell's furthest atom, of Cu, moved 0.54 Å)", "another pair of endings ties with the first, in this ranking or in the potential's alone, so its values could have come first"], "bonding": "shortest distance across 2.27 Å (Si–Cu, the film's atom first); contacts within 1.17 times their covalent radii and 0.7 Å of both atoms' shortest: Si–Cu 15.9 per nm² at 2.27–2.61 Å, Co–Ge 8.5 per nm² at 2.30–2.67 Å, Co–Cu 20.1 per nm² at 2.42–2.94 Å, Si–Ge 1.1 per nm² at 2.64 Å", "structure": {"cell_A": [[0.0, 10.436, 0.0], [-9.039, -5.218, 0.0], [0.0, 0.0, 38.4]], "symbols": "Cu Cu Cu Ge Cu Cu Cu Ge Cu Cu Cu Ge Cu Cu Cu Ge Cu Cu Cu Ge Cu Cu Cu Ge Cu Cu Cu Ge Cu Cu Cu Ge Cu Cu Cu Ge Cu Cu Cu Ge Cu Cu Cu Ge Cu Cu Cu Ge Cu Cu Cu Ge Cu Cu Cu Ge Cu Cu Cu Ge Cu Cu Cu Ge Cu Cu Cu Ge Cu Cu Cu Ge Cu Cu Cu Ge Cu Cu Cu Ge Cu Cu Cu Ge Cu Cu Cu Ge Cu Cu Cu Ge Cu Cu Cu Ge Co Si Si Si Co Co Co Si Co Si Si Si Co Co Co Si Co Si Si Si Co Co Co Si Co Si Si Si Co Co Co Si Co Si Si Si Co Co Co Si Co Si Si Si Co Co Co Si Co Si Si Si Co Co Co Si Co Si Si Si Co Co Co Si Co Si Si Si Co Co Co Si Co Si Si Si Co Co Co Si Co Si Si Si Co Co Co Si Co Si Si Si Co Co Co Si Co Si Si Si Co Co Co Si Co Si Si Si Co Co Co Si Co Si Si Si Co Co Co Si", "substrate_atoms": 96, "positions_from_the_learned_potential_A": [[-0.75, 0.0, 7.21], [-3.01, 3.9, 7.22], [-3.01, 1.33, 7.22], [-0.77, 2.61, 7.07], [-3.81, 2.61, 9.28], [-1.5, 3.89, 9.27], [-1.5, 1.33, 9.27], [-3.72, 0.0, 9.24], [-0.73, 0.0, 11.32], [-3.0, 3.92, 11.33], [-3.0, 1.3, 11.33], [-0.78, 2.61, 11.36], [-3.76, 2.59, 13.43], [-1.48, 3.92, 13.36], [-1.54, 1.3, 13.39], [-3.77, 0.01, 13.4], [-0.61, 0.04, 15.45], [-2.94, 4.03, 15.42], [-2.9, 1.1, 15.6], [-0.88, 2.6, 15.41], [-3.53, 2.66, 17.32], [-1.28, 3.76, 17.57], [-1.83, 1.37, 18.6], [-4.14, 0.2, 17.76], [-0.75, 5.22, 7.21], [-3.01, -1.32, 7.22], [-3.01, 6.54, 7.22], [-0.77, 7.83, 7.07], [-3.81, 7.83, 9.28], [-1.5, 9.11, 9.27], [-1.5, 6.55, 9.27], [-3.72, 5.22, 9.24], [-0.73, 5.22, 11.32], [-3.0, -1.3, 11.33], [-3.0, 6.52, 11.33], [-0.78, 7.83, 11.36], [-3.81, 7.81, 13.36], [-1.53, 9.15, 13.39], [-1.51, 6.56, 13.41], [-3.69, 5.22, 13.35], [-0.72, 5.22, 15.43], [-3.13, -1.39, 15.37], [-3.04, 6.56, 15.48], [-0.87, 7.91, 15.47], [-3.82, 7.88, 17.95], [-1.9, -0.74, 17.34], [-1.53, 6.41, 17.43], [-3.47, 5.14, 17.78], [-5.27, 5.22, 7.21], [-7.53, -1.32, 7.22], [-7.53, -3.89, 7.22], [-5.29, -2.61, 7.07], [-8.33, -2.61, 9.28], [-6.02, -1.33, 9.27], [-6.02, 6.55, 9.27], [-8.24, 5.22, 9.24], [-5.25, 5.22, 11.32], [-7.52, -1.3, 11.33], [-7.52, -3.92, 11.33], [-5.3, -2.61, 11.36], [-8.3, -2.62, 13.42], [-6.05, -1.32, 13.46], [-6.04, 6.55, 13.35], [-8.23, 5.21, 13.4], [-5.18, 5.26, 15.29], [-7.62, -1.39, 15.54], [-7.35, -3.99, 15.45], [-5.29, -2.66, 15.6], [-8.82, -3.53, 17.32], [-6.1, -1.26, 17.47], [-6.15, 6.65, 17.99], [-7.91, 4.79, 17.94], [-5.27, 0.0, 7.21], [-7.53, 3.9, 7.22], [-7.53, 1.33, 7.22], [-5.29, 2.61, 7.07], [-8.33, 2.61, 9.28], [-6.02, 3.89, 9.27], [-6.02, 1.33, 9.27], [-8.24, 0.0, 9.24], [-5.25, 0.0, 11.32], [-7.52, 3.92, 11.33], [-7.52, 1.3, 11.33], [-5.3, 2.61, 11.36], [-8.31, 2.62, 13.44], [-6.06, 3.88, 13.39], [-6.04, 1.3, 13.41], [-8.24, -0.0, 13.41], [-5.28, 0.01, 15.5], [-7.48, 3.9, 15.58], [-7.53, 1.3, 15.47], [-5.27, 2.61, 15.43], [-8.57, 2.58, 17.52], [-5.68, 4.18, 17.34], [-6.21, 1.54, 17.55], [-8.3, 0.1, 17.57], [-7.79, 4.76, 31.33], [-6.85, -0.97, 30.84], [-0.28, 3.23, 30.84], [-7.2, -3.62, 30.84], [-5.62, 5.27, 29.97], [-0.28, 1.17, 29.97], [-8.44, 2.63, 29.97], [-7.79, 4.76, 29.18], [-7.79, -2.2, 28.89], [-0.83, 2.48, 28.23], [-6.28, 6.71, 28.23], [-7.22, -0.12, 28.23], [-8.66, 3.54, 27.42], [-6.3, 4.62, 27.42], [-8.41, -4.31, 27.42], [-7.79, -2.2, 26.61], [-1.76, 1.28, 26.35], [-6.85, 5.95, 25.66], [-0.25, 10.19, 25.65], [-7.22, 3.36, 25.66], [-8.66, -3.42, 24.86], [-6.29, -2.34, 24.86], [-8.42, -0.83, 24.86], [-1.76, 1.29, 24.05], [-7.8, 4.77, 23.81], [-6.85, -1.0, 23.07], [-0.25, 3.24, 23.08], [-7.23, -3.6, 23.08], [-5.66, 5.28, 22.33], [-0.28, 1.15, 22.29], [-8.42, 2.65, 22.33], [-7.8, 4.79, 21.52], [-7.8, -2.2, 21.27], [-0.83, 2.53, 20.46], [-6.28, 6.72, 20.51], [-7.22, -0.15, 20.48], [-8.66, 3.54, 19.86], [-6.31, 4.62, 19.81], [-8.43, -4.25, 19.75], [-7.78, -2.14, 18.93], [-4.78, -0.46, 31.33], [-3.83, 4.25, 30.84], [-6.31, 3.23, 30.84], [-4.19, 1.6, 30.84], [-2.61, 0.05, 29.97], [-6.3, 1.17, 29.97], [-5.42, -2.59, 29.97], [-4.78, -0.46, 29.18], [-4.78, 3.02, 28.89], [-6.86, 2.48, 28.23], [-3.26, 1.5, 28.23], [-4.21, 5.1, 28.23], [-5.65, -1.68, 27.42], [-3.28, -0.6, 27.42], [-5.4, 0.91, 27.42], [-4.78, 3.02, 26.61], [-7.79, 1.28, 26.35], [-3.84, 0.74, 25.66], [-6.28, -0.24, 25.65], [-4.21, -1.86, 25.66], [-5.65, 1.8, 24.86], [-3.28, 2.88, 24.86], [-5.4, 4.39, 24.86], [-7.79, 1.28, 24.05], [-4.77, -0.46, 23.8], [-3.84, 4.22, 23.09], [-6.29, 3.23, 23.09], [-4.21, 1.61, 23.1], [-2.63, 0.06, 22.3], [-6.29, 1.13, 22.32], [-5.4, -2.57, 22.31], [-4.75, -0.49, 21.49], [-4.79, 3.02, 21.33], [-6.86, 2.43, 20.48], [-3.28, 1.49, 20.53], [-4.24, 5.08, 20.53], [-5.64, -1.73, 19.8], [-3.21, -0.63, 19.71], [-5.39, 0.87, 19.82], [-4.9, 2.96, 19.1], [-1.76, 4.76, 31.33], [-0.82, 9.46, 30.84], [-3.3, 8.45, 30.84], [-1.18, 6.82, 30.84], [-8.63, 0.05, 29.97], [-3.29, 6.39, 29.97], [-2.41, 2.63, 29.97], [-1.76, 4.76, 29.18], [-1.76, 8.24, 28.89], [-3.84, 7.69, 28.23], [-0.25, 6.71, 28.23], [-1.2, -0.12, 28.23], [-2.64, 3.54, 27.42], [-0.27, 4.62, 27.42], [-2.38, 6.13, 27.42], [-1.76, 8.24, 26.61], [-4.78, 6.5, 26.35], [-0.83, 5.95, 25.66], [-3.27, 4.98, 25.65], [-1.2, 3.36, 25.66], [-2.64, 7.01, 24.86], [-0.26, 8.1, 24.86], [-2.39, -0.83, 24.86], [-4.77, 6.5, 24.05], [-1.76, 4.76, 23.79], [-0.83, 9.44, 23.09], [-3.26, 8.45, 23.08], [-1.2, 6.83, 23.08], [-8.67, 0.06, 22.3], [-3.28, 6.35, 22.3], [-2.38, 2.65, 22.3], [-1.77, 4.76, 21.45], [-1.76, 8.24, 21.29], [-3.82, 7.69, 20.49], [-0.24, 6.72, 20.49], [-1.19, -0.12, 20.5], [-2.71, 3.54, 19.72], [-0.23, 4.66, 19.72], [-2.45, 6.13, 19.74], [-1.63, 8.16, 19.01]], "relaxed_positions_A": [[-0.75, 0.0, 7.21], [-3.01, 3.9, 7.22], [-3.01, 1.33, 7.22], [-0.77, 2.61, 7.07], [-3.81, 2.61, 9.28], [-1.5, 3.89, 9.27], [-1.5, 1.33, 9.27], [-3.72, 0.0, 9.24], [-0.73, 0.0, 11.32], [-3.0, 3.92, 11.33], [-3.0, 1.3, 11.33], [-0.78, 2.61, 11.36], [-3.76, 2.6, 13.46], [-1.5, 3.91, 13.37], [-1.52, 1.31, 13.42], [-3.75, 0.01, 13.4], [-0.6, 0.04, 15.47], [-2.93, 4.04, 15.45], [-2.88, 1.12, 15.63], [-0.85, 2.61, 15.44], [-3.55, 2.68, 17.34], [-1.32, 3.78, 17.63], [-1.85, 1.38, 18.63], [-4.14, 0.16, 17.79], [-0.75, 5.22, 7.21], [-3.01, -1.32, 7.22], [-3.01, 6.54, 7.22], [-0.77, 7.83, 7.07], [-3.81, 7.83, 9.28], [-1.5, 9.11, 9.27], [-1.5, 6.55, 9.27], [-3.72, 5.22, 9.24], [-0.73, 5.22, 11.32], [-3.0, -1.3, 11.33], [-3.0, 6.52, 11.33], [-0.78, 7.83, 11.36], [-3.79, 7.83, 13.38], [-1.53, 9.14, 13.4], [-1.49, 6.54, 13.41], [-3.68, 5.23, 13.36], [-0.72, 5.21, 15.46], [-3.12, -1.37, 15.43], [-3.02, 6.57, 15.49], [-0.88, 7.9, 15.49], [-3.82, 7.89, 17.97], [-1.86, -0.73, 17.39], [-1.53, 6.39, 17.48], [-3.52, 5.18, 17.82], [-5.27, 5.22, 7.21], [-7.53, -1.32, 7.22], [-7.53, -3.89, 7.22], [-5.29, -2.61, 7.07], [-8.33, -2.61, 9.28], [-6.02, -1.33, 9.27], [-6.02, 6.55, 9.27], [-8.24, 5.22, 9.24], [-5.25, 5.22, 11.32], [-7.52, -1.3, 11.33], [-7.52, -3.92, 11.33], [-5.3, -2.61, 11.36], [-8.28, -2.6, 13.42], [-6.05, -1.32, 13.46], [-6.03, 6.55, 13.36], [-8.23, 5.23, 13.4], [-5.17, 5.24, 15.31], [-7.6, -1.37, 15.54], [-7.34, -3.99, 15.49], [-5.28, -2.67, 15.61], [-8.83, -3.52, 17.35], [-6.11, -1.3, 17.49], [-6.14, 6.65, 18.01], [-7.94, 4.8, 17.96], [-5.27, 0.0, 7.21], [-7.53, 3.9, 7.22], [-7.53, 1.33, 7.22], [-5.29, 2.61, 7.07], [-8.33, 2.61, 9.28], [-6.02, 3.89, 9.27], [-6.02, 1.33, 9.27], [-8.24, 0.0, 9.24], [-5.25, 0.0, 11.32], [-7.52, 3.92, 11.33], [-7.52, 1.3, 11.33], [-5.3, 2.61, 11.36], [-8.3, 2.62, 13.45], [-6.08, 3.88, 13.4], [-6.03, 1.29, 13.42], [-8.24, 0.0, 13.42], [-5.27, -0.0, 15.52], [-7.48, 3.9, 15.59], [-7.53, 1.29, 15.51], [-5.28, 2.61, 15.45], [-8.57, 2.58, 17.53], [-5.7, 4.19, 17.37], [-6.17, 1.55, 17.56], [-8.28, 0.08, 17.6], [-7.8, 4.77, 31.42], [-6.85, -0.97, 30.93], [-0.29, 3.23, 30.93], [-7.21, -3.62, 30.93], [-5.63, 5.27, 30.06], [-0.28, 1.18, 30.06], [-8.45, 2.63, 30.06], [-7.8, 4.76, 29.27], [-7.8, -2.19, 28.98], [-0.84, 2.48, 28.32], [-6.28, 6.72, 28.32], [-7.23, -0.12, 28.32], [-8.67, 3.54, 27.51], [-6.3, 4.62, 27.51], [-8.42, -4.31, 27.51], [-7.8, -2.19, 26.71], [-1.77, 1.29, 26.44], [-6.86, 5.96, 25.75], [-0.26, 10.2, 25.74], [-7.23, 3.36, 25.75], [-8.67, -3.42, 24.95], [-6.3, -2.34, 24.95], [-8.42, -0.82, 24.95], [-1.77, 1.29, 24.12], [-7.8, 4.77, 23.88], [-6.86, -1.0, 23.16], [-0.27, 3.25, 23.16], [-7.24, -3.59, 23.16], [-5.67, 5.29, 22.38], [-0.29, 1.15, 22.35], [-8.42, 2.65, 22.38], [-7.8, 4.79, 21.57], [-7.81, -2.2, 21.33], [-0.84, 2.54, 20.52], [-6.3, 6.72, 20.56], [-7.22, -0.16, 20.54], [-8.65, 3.54, 19.88], [-6.33, 4.64, 19.83], [-8.44, -4.26, 19.77], [-7.78, -2.13, 18.97], [-4.79, -0.45, 31.42], [-3.84, 4.25, 30.93], [-6.32, 3.23, 30.93], [-4.2, 1.6, 30.93], [-2.61, 0.05, 30.06], [-6.31, 1.18, 30.06], [-5.43, -2.59, 30.06], [-4.79, -0.45, 29.27], [-4.78, 3.02, 28.98], [-6.86, 2.48, 28.32], [-3.27, 1.5, 28.32], [-4.22, 5.1, 28.32], [-5.66, -1.67, 27.51], [-3.29, -0.6, 27.51], [-5.41, 0.91, 27.51], [-4.79, 3.02, 26.71], [-7.8, 1.29, 26.44], [-3.85, 0.74, 25.75], [-6.29, -0.24, 25.74], [-4.22, -1.86, 25.75], [-5.66, 1.8, 24.95], [-3.28, 2.88, 24.95], [-5.41, 4.4, 24.95], [-7.8, 1.28, 24.12], [-4.78, -0.46, 23.88], [-3.85, 4.22, 23.17], [-6.3, 3.24, 23.17], [-4.22, 1.61, 23.18], [-2.64, 0.07, 22.35], [-6.3, 1.13, 22.36], [-5.4, -2.57, 22.36], [-4.76, -0.48, 21.55], [-4.8, 3.01, 21.39], [-6.86, 2.43, 20.54], [-3.3, 1.5, 20.59], [-4.25, 5.07, 20.59], [-5.62, -1.74, 19.82], [-3.21, -0.62, 19.74], [-5.4, 0.85, 19.84], [-4.91, 2.96, 19.14], [-1.77, 4.77, 31.42], [-0.83, 9.47, 30.93], [-3.3, 8.45, 30.93], [-1.19, 6.82, 30.93], [-8.64, 0.05, 30.06], [-3.3, 6.39, 30.06], [-2.42, 2.63, 30.06], [-1.77, 4.76, 29.27], [-1.77, 8.24, 28.98], [-3.85, 7.7, 28.32], [-0.26, 6.72, 28.32], [-1.21, -0.12, 28.32], [-2.64, 3.54, 27.51], [-0.28, 4.62, 27.51], [-2.39, 6.13, 27.51], [-1.77, 8.24, 26.71], [-4.78, 6.5, 26.44], [-0.84, 5.96, 25.75], [-3.27, 4.98, 25.74], [-1.21, 3.36, 25.75], [-2.65, 7.02, 24.95], [-0.27, 8.1, 24.95], [-2.4, -0.82, 24.95], [-4.78, 6.5, 24.12], [-1.77, 4.76, 23.87], [-0.83, 9.44, 23.17], [-3.27, 8.45, 23.17], [-1.21, 6.83, 23.16], [-8.67, 0.06, 22.35], [-3.29, 6.35, 22.35], [-2.39, 2.66, 22.35], [-1.78, 4.76, 21.51], [-1.76, 8.25, 21.36], [-3.8, 7.7, 20.54], [-0.26, 6.72, 20.56], [-1.18, -0.13, 20.56], [-2.71, 3.54, 19.75], [-0.25, 4.66, 19.75], [-2.47, 6.11, 19.76], [-1.63, 8.15, 19.05]], "largest_force_eV_per_A": 0.018}, "run_times": ["structure search with the learned potential PET-MAD and D3 (216 atoms): 431 s on 16 vCPUs (AMD EPYC).", "r²SCAN+rVV10 relaxation of a slab in our DFT code, 5 runs (96 to 216 atoms): 85 to 912 s each on 16 vCPUs (AMD EPYC, Intel Xeon).", "r²SCAN+rVV10 single point of a slab in our DFT code, 2 runs (216 atoms): 473 to 561 s each on 60 vCPUs (Intel Xeon).", "r²SCAN+rVV10 single point of a slab in our DFT code, 3 runs (96 to 120 atoms): 89 to 165 s each on 16 vCPUs (AMD EPYC)."]}